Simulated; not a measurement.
{"material": "amorphous SiO₂/largely crystalline HfO₂ with an oxide layer of 75% Eu and 25% Rb", "family": "dipole layers between amorphous silica and largely crystalline hafnia", "design": {"dopant": "Rb", "codopant": "Eu", "share": 75}, "added_cations_1e14_per_cm2": {"Eu": 5.44, "Rb": 1.81}, "method": "Learned potentials made this structure. NEP89 quenched the two films, and PET-MAD relaxed them, and then, with every mass set to 25 u, melted the middle of the stack at 5000 K, held it at 3200 K for 4.5 ps, cooled it to 1400 K in 9 ps and then to 100 K, and relaxed it. r²SCAN in VASP at 420 eV (PAW, Γ point, dipole correction) then relaxed it for up to 12 steps, towards 0.12 eV/Å. Atoms tagged 0 stayed where the potentials put them, and those tagged 2 moved as one body. A threshold shift is the vacuum step of a blank, which is the same stack with a layer of HfO₂, less this stack's. The learned potential is poor for open 4f shells, so it melted Y in place of Eu, and only the DFT relaxation tells the two apart. There Eu is trivalent, with its 4f electrons held in the core, so their levels are left out of the gap. Our DFT code has no PAW file of Eu, Gd or Yb with 4f in the core, so VASP calculated these cells. The undoped ones are our DFT code's.", "check_against_measurements": "This method missed its check: for six elements, differences between mean shifts were 0.32 V off, where 0.25 was allowed and predicting no change gives 0.44. That supports a large change's direction, and not its size. The other quantities are unchecked. No measured shift was compared for Eu. No measured shift was compared for Rb.", "limits": "There is no silicon channel, gate metal or fixed charge, and the layer was put at the interface by hand. The potentials have no explicit long-range electrostatics. PET-MAD's energies favour large dipoles more than r²SCAN's do, so it probably exaggerates differences between layers. The slab's free faces can set its gap. The melt's height is fixed by an assumed volume for each oxide, which the added thickness mostly repeats.", "note": "This is one small glass. Its step scatters from glass to glass by 0.6 to 1.2 V, depending on the layer, so only the mean of many is a prediction. A state's shares are of its weight inside VASP's PAW spheres, and another division would give other shares.", "zero_of_the_shifts": "The blank only adds HfO₂ to HfO₂, which should shift nothing, yet its vacuum step lies 0.26 ± 0.05 V from that of the stack with no layer, for an unknown cause. So the zero of these shifts is unsure by about that much, and those from the blank were mostly more negative than the measured ones.", "threshold_shift_of_all_cells_V": {"mean": -0.809, "standard_error": 0.083, "cells": 127, "mean_from_the_stack_with_no_layer": -0.547}, "r2SCAN": {"vacuum_step_hafnia_less_silica_eV": -0.944, "slab_gap_eV": 4.058, "highest_filled_state_shares": {"O": 0.89, "Si": 0.0, "Hf": 0.02, "Eu": 0.09, "Rb": 0.0}, "lowest_empty_state_shares": {"O": 0.15, "Si": 0.0, "Hf": 0.85, "Eu": 0.0, "Rb": 0.0}, "threshold_shift_V": -0.918, "largest_force_left_eV_per_angstrom": 0.369, "dopants": {"Eu": {"effective_coordination_number": 5.43, "oxygen_bond_angstrom": 2.311, "share_of_its_oxygens_on_Si": 0.38, "share_of_its_oxygens_on_Hf": 0.58}, "Rb": {"effective_coordination_number": 4.2, "oxygen_bond_angstrom": 2.932, "share_of_its_oxygens_on_Si": 0.67, "share_of_its_oxygens_on_Hf": 0.33}}, "Si_O_Si_bridges": 44, "oxygens_on_one_Si": 8, "O_O_bonds": 0}, "structure_from_the_learned_potentials": {"cell_angstrom": [10.5, 10.5, 29.0], "elements": "O O O O Si O Si O O O O O Si O O Si Si Si O Si Si O O O Si O Si O O Si O O O Si O O O O O Si Si O O Si O O O O O Si Si O O O O O O Si Si O Si O O O Si Si O O Si O O Si O Hf Hf O O O O O O O O O O O O Hf O O Hf Hf O O O Hf Hf O O Hf O Hf Hf O Hf Hf Hf Hf O O Hf O Hf O O O O O O O O O O Hf O O O O Hf Hf Hf Hf O O O O Hf O Hf O O Hf O O O O Eu Rb O Eu O Eu Eu O Eu O O Rb O O Eu O", "tags": "010011110010000101000110111100010010000011101100100010111111000110101101212112222211122112221222111211121121112222121111211121222112122222212111111111111111111111", "positions_angstrom": [[7.958, 3.794, 7.472], [6.154, 8.714, 9.958], [5.118, 6.359, 5.172], [9.864, 5.05, 5.921], [3.505, 10.198, 10.146], [0.808, 2.881, 9.628], [3.22, 5.142, 10.242], [7.027, 0.002, 11.839], [9.252, 0.925, 7.624], [0.346, 1.408, 5.491], [2.047, 5.086, 11.335], [6.62, 9.999, 7.486], [1.799, 3.466, 8.435], [5.679, 4.941, 7.261], [5.818, 0.955, 5.313], [0.833, 2.525, 13.328], [1.825, 1.175, 6.168], [5.884, 9.352, 11.473], [1.164, 7.209, 6.379], [4.845, 2.131, 5.864], [5.746, 4.946, 5.628], [6.543, 3.979, 9.522], [5.839, 2.276, 11.113], [1.703, 10.051, 6.174], [1.144, 5.379, 12.644], [5.815, 8.417, 12.733], [9.098, 7.107, 12.157], [8.143, 6.428, 13.291], [5.318, 7.782, 7.502], [0.31, 5.913, 6.953], [3.46, 8.271, 5.827], [6.619, 4.392, 12.414], [8.858, 8.914, 8.653], [5.643, 9.071, 8.435], [2.739, 8.854, 10.685], [2.117, 8.838, 8.252], [7.311, 4.863, 5.164], [4.976, 3.59, 5.112], [1.847, 2.175, 7.456], [2.095, 8.552, 6.654], [9.538, 7.531, 9.264], [10.175, 1.847, 14.208], [4.578, 10.368, 11.344], [9.296, 1.217, 5.994], [2.301, 2.586, 13.964], [3.158, 3.935, 9.144], [4.357, 10.012, 8.753], [9.771, 6.56, 7.978], [8.7, 6.974, 10.548], [6.4, 3.652, 7.945], [5.002, 7.804, 5.902], [8.697, 2.614, 5.418], [0.797, 1.519, 11.983], [8.28, 0.032, 5.445], [10.236, 0.349, 9.962], [7.634, 0.791, 9.532], [2.98, 6.558, 9.465], [8.96, 0.058, 8.929], [7.227, 1.418, 10.979], [0.523, 7.7, 9.897], [6.719, 10.214, 5.849], [3.318, 1.574, 5.59], [5.481, 2.404, 7.374], [2.414, 0.875, 10.028], [0.916, 1.434, 10.351], [8.514, 4.124, 5.976], [1.999, 5.787, 13.944], [6.064, 8.851, 5.224], [5.944, 3.945, 11.045], [9.097, 8.678, 12.594], [1.253, 4.799, 7.686], [2.073, 7.897, 9.579], [6.353, 2.359, 22.064], [8.771, 9.329, 19.718], [7.817, 2.357, 23.457], [10.132, 2.384, 18.194], [1.148, 7.447, 16.634], [1.099, 5.86, 22.068], [1.1, 9.364, 22.064], [1.102, 2.363, 22.074], [9.075, 9.373, 21.867], [3.864, 7.613, 23.823], [10.186, 0.65, 20.19], [10.276, 4.024, 20.226], [5.176, 7.613, 20.275], [6.67, 4.105, 23.886], [3.827, 9.374, 21.868], [0.836, 0.567, 18.394], [5.52, 5.618, 18.05], [3.862, 4.111, 23.834], [5.24, 7.608, 22.358], [7.822, 5.856, 23.456], [7.761, 4.056, 19.586], [1.425, 7.612, 23.876], [9.078, 2.36, 21.875], [5.234, 0.61, 22.356], [6.844, 4.058, 17.689], [8.613, 7.701, 16.032], [0.541, 0.531, 16.511], [10.484, 0.613, 22.359], [7.657, 2.054, 17.784], [6.54, 5.181, 14.324], [3.976, 9.143, 19.645], [6.675, 7.608, 23.882], [4.314, 5.848, 19.646], [6.296, 0.608, 18.505], [7.822, 9.361, 23.453], [3.932, 2.578, 19.668], [7.485, 4.093, 15.733], [2.94, 7.291, 19.179], [2.572, 5.86, 23.453], [6.349, 9.359, 22.068], [2.57, 2.361, 23.462], [9.11, 4.112, 23.83], [2.169, 2.073, 18.847], [1.418, 0.61, 23.886], [2.207, 9.667, 18.894], [5.084, 9.462, 18.045], [10.292, 7.608, 20.263], [7.575, 0.655, 20.064], [9.109, 0.609, 23.832], [8.079, 0.092, 14.652], [5.112, 4.086, 20.32], [8.995, 5.851, 19.69], [6.667, 0.61, 23.882], [5.191, 2.457, 18.115], [3.86, 0.613, 23.83], [1.421, 4.114, 23.888], [10.487, 7.613, 22.354], [8.82, 2.324, 19.761], [1.092, 7.809, 18.537], [10.486, 4.109, 22.362], [7.844, 7.527, 19.54], [9.077, 5.862, 21.87], [9.114, 7.614, 23.824], [3.829, 5.858, 21.87], [2.571, 9.364, 23.452], [3.827, 2.365, 21.876], [5.234, 4.106, 22.362], [2.876, 4.445, 19.16], [6.351, 5.856, 22.071], [1.035, 3.909, 18.519], [7.642, 9.709, 17.959], [4.79, 0.634, 20.093], [8.463, 2.066, 11.711], [0.17, 5.868, 18.472], [2.794, 4.262, 15.204], [5.108, 1.655, 13.752], [4.854, 4.313, 14.79], [9.152, 1.352, 16.09], [6.138, 6.926, 15.277], [6.927, 7.545, 17.43], [10.014, 6.109, 16.248], [0.315, 4.015, 12.942], [7.514, 8.412, 14.278], [0.104, 6.557, 12.351], [1.064, 4.259, 16.575], [3.031, 8.28, 14.693], [8.233, 5.63, 17.724], [4.603, 4.875, 10.991], [9.22, 0.383, 12.813], [10.204, 9.298, 18.357]]}, "structure_after_r2SCAN": {"cell_angstrom": [10.5, 10.5, 29.0], "elements": "O O O O Si O Si O O O O O Si O O Si Si Si O Si Si O O O Si O Si O O Si O O O Si O O O O O Si Si O O Si O O O O O Si Si O O O O O O Si Si O Si O O O Si Si O O Si O O Si O Hf Hf O O O O O O O O O O O O Hf O O Hf Hf O O O Hf Hf O O Hf O Hf Hf O Hf Hf Hf Hf O O Hf O Hf O O O O O O O O O O Hf O O O O Hf Hf Hf Hf O O O O Hf O Hf O O Hf O O O O Eu Rb O Eu O Eu Eu O Eu O O Rb O O Eu O", "tags": "010011110010000101000110111100010010000011101100100010111111000110101101212112222211122112221222111211121121112222121111211121222112122222212111111111111111111111", "positions_angstrom": [[7.958, 3.794, 7.472], [6.16, 8.673, 9.945], [5.118, 6.359, 5.172], [9.864, 5.05, 5.921], [3.543, 10.2, 10.165], [0.796, 2.874, 9.599], [3.225, 5.034, 10.294], [7.084, -0.121, 11.872], [9.252, 0.925, 7.624], [0.346, 1.408, 5.491], [2.104, 4.69, 11.383], [6.62, 9.999, 7.486], [1.799, 3.466, 8.435], [5.679, 4.941, 7.261], [5.818, 0.955, 5.313], [1.139, 2.374, 13.415], [1.825, 1.175, 6.168], [5.931, 9.249, 11.49], [1.164, 7.209, 6.379], [4.845, 2.131, 5.864], [5.746, 4.946, 5.628], [6.524, 3.889, 9.519], [5.875, 2.168, 11.149], [1.703, 10.051, 6.174], [1.138, 5.137, 12.595], [5.885, 8.286, 12.739], [9.157, 6.881, 11.962], [8.246, 6.188, 13.094], [5.318, 7.782, 7.502], [0.31, 5.913, 6.953], [3.46, 8.271, 5.827], [6.772, 4.276, 12.32], [8.858, 8.914, 8.653], [5.643, 9.071, 8.435], [2.704, 8.892, 10.69], [2.117, 8.838, 8.252], [7.311, 4.863, 5.164], [4.976, 3.59, 5.112], [1.847, 2.175, 7.456], [2.095, 8.552, 6.654], [9.511, 7.53, 9.231], [10.699, 1.412, 14.301], [4.619, 10.268, 11.376], [9.296, 1.217, 5.994], [2.652, 2.669, 13.784], [3.182, 3.927, 9.1], [4.357, 10.012, 8.753], [9.771, 6.56, 7.978], [8.629, 6.855, 10.404], [6.4, 3.652, 7.945], [5.002, 7.804, 5.902], [8.697, 2.614, 5.418], [0.929, 1.541, 11.957], [8.28, 0.032, 5.445], [10.309, 0.346, 9.952], [7.7, 0.763, 9.6], [2.868, 6.509, 9.663], [9.003, 0.054, 8.94], [7.274, 1.328, 11.073], [0.468, 7.79, 9.893], [6.719, 10.214, 5.849], [3.318, 1.574, 5.59], [5.481, 2.404, 7.374], [2.491, 0.907, 10.005], [0.99, 1.445, 10.335], [8.514, 4.124, 5.976], [1.922, 5.794, 13.831], [6.064, 8.851, 5.224], [5.964, 3.838, 11.044], [9.261, 8.439, 12.44], [1.253, 4.799, 7.686], [2.032, 7.909, 9.609], [7.47, 1.579, 21.809], [9.93, 8.623, 19.484], [8.935, 1.577, 23.202], [11.207, 1.532, 17.979], [2.316, 6.466, 16.398], [2.217, 5.08, 21.813], [2.218, 8.584, 21.809], [2.22, 1.582, 21.819], [10.193, 8.592, 21.612], [4.981, 6.833, 23.568], [11.318, -0.166, 19.938], [11.372, 3.228, 19.984], [6.256, 6.83, 20.014], [7.787, 3.325, 23.631], [4.944, 8.594, 21.613], [1.989, -0.226, 18.129], [6.502, 4.874, 17.889], [4.98, 3.331, 23.579], [6.357, 6.828, 22.103], [8.94, 5.076, 23.201], [8.868, 3.347, 19.416], [2.542, 6.832, 23.621], [10.196, 1.58, 21.62], [6.351, -0.17, 22.101], [7.826, 3.377, 17.531], [9.324, 7.055, 15.702], [1.724, -0.274, 16.229], [11.601, -0.168, 22.104], [8.698, 1.417, 17.659], [7.017, 4.787, 14.273], [5.055, 8.377, 19.446], [7.793, 6.827, 23.627], [5.299, 5.064, 19.462], [7.378, -0.083, 18.348], [8.94, 8.581, 23.198], [4.969, 1.82, 19.439], [8.082, 3.677, 15.574], [3.968, 6.542, 19.063], [3.69, 5.08, 23.198], [7.467, 8.579, 21.813], [3.688, 1.581, 23.207], [10.227, 3.331, 23.575], [3.238, 1.304, 18.593], [2.536, -0.171, 23.63], [3.349, 8.868, 18.558], [6.247, 8.718, 17.898], [11.429, 6.876, 20.028], [8.68, -0.081, 19.882], [10.227, -0.171, 23.576], [8.542, -0.37, 14.65], [6.169, 3.31, 20.073], [10.054, 5.124, 19.477], [7.784, -0.17, 23.627], [6.234, 1.678, 17.917], [4.978, -0.168, 23.575], [2.539, 3.333, 23.633], [11.605, 6.832, 22.1], [9.908, 1.607, 19.541], [2.175, 6.984, 18.29], [11.604, 3.329, 22.107], [8.974, 6.856, 19.366], [10.194, 5.082, 21.616], [10.232, 6.833, 23.569], [4.947, 5.077, 21.615], [3.688, 8.584, 23.197], [4.944, 1.584, 21.621], [6.352, 3.326, 22.106], [3.896, 3.672, 18.931], [7.468, 5.075, 21.816], [2.059, 3.122, 18.266], [8.825, 9.14, 17.704], [5.869, -0.126, 19.884], [8.505, 1.948, 11.844], [1.183, 5.115, 18.277], [3.343, 4.495, 15.044], [5.164, 1.306, 13.952], [5.359, 3.898, 14.718], [10.04, 0.263, 16.138], [6.632, 6.453, 15.329], [7.793, 6.864, 17.346], [10.776, 5.457, 15.933], [0.382, 3.83, 13.226], [7.722, 8.082, 14.22], [0.099, 6.177, 11.979], [1.922, 3.536, 16.386], [2.865, 8.452, 14.293], [9.223, 4.936, 17.551], [4.635, 4.797, 11.014], [9.46, 0.201, 12.738], [11.321, 8.498, 18.054]]}, "run_times": ["melt and quench of 2 cells with the learned potential PET-MAD, 64 runs (162 atoms): 2,958 to 5,435 s each on 4 vCPUs (AMD EPYC, Intel Xeon).", "r²SCAN relaxation in VASP, 127 runs (162 atoms): 1,085 to 6,194 s each on 16 vCPUs (AMD EPYC, Intel Xeon).", "HSE06 single point in VASP, 4 runs (162 atoms): 1,265 to 1,934 s each on 16 vCPUs (AMD EPYC, Intel Xeon)."]}